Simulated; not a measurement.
{"formula": "MnTiS3", "space_group": "R-3", "property": "band gap", "method": {"name": "HSE06, without phonons or spin–orbit coupling", "program": "dft", "known_error": "In our tests on 44 magnetic insulators of 3d metals, HSE06 missed the measured gap, mostly an edge of absorption, by 0.7 eV on average, and was usually too wide."}, "notes": ["HSE06's band edges were sought on its k-mesh, at points where the ground state's bands lie at or near their edges, and where its own levels pointed to a narrower gap. So a place that symmetry doesn't fix is usually taken from those bands, and is only rough.", "Coordinates of k are in the reciprocal axes of the conventional cell.", "The remaining notes are on the crystal's structure and ground state.", "r²SCAN can choose the wrong magnetic order, or give one to a crystal that really has none."], "values": {"band_gap_eV": 1.5, "gap_type": "indirect", "valence_top_at": "zone-boundary point k = (0, 0, 1.5)", "conduction_bottom_at": "zone-boundary point k = (0.5, 0, 0.5)", "least_direct_gap_eV": 1.54, "least_direct_gap_at": "near k = (0.43, 0.05, 0.65)"}, "structure": {"cell": {"a": 6.135, "c": 17.016}, "sites": [["Mn", "6c", 0, 0, 0.153], ["Ti", "6c", 0, 0, 0.3417], ["S", "18f", -0.0126, 0.3104, 0.7482]], "relaxed_in": "r²SCAN", "starting_structure": "a calculated one from the Alexandria database"}, "ground_state": {"method": "r²SCAN", "program": "dft", "energy_above_hull_meV_per_atom": 37, "band_gap_eV": 0.76, "magnetic_order": "antiferromagnetic"}, "run_times": {"this_property": ["HSE06 single point with band energies (10 atoms, 50 k-points, bands at 7 k-points, spin-polarised): 49 s on 16 vCPUs (AMD EPYC)."]}}